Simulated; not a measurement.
{"formula": "PtSiBi", "space_group": "R-3m", "property": "relaxed structure and formation energy", "method": {"name": "r²SCAN+rVV10", "program": "dft", "known_error": "On layered crystals in our tests, it missed measured formation enthalpies by 0.08 eV per atom and volumes by 1.9% on average. Its competing phases and elements may have used any of our builds. Put on one zero, their energies agreed within 0.13 meV per atom in nine of ten, but about one magnetic run in fifty ended in another state."}, "notes": ["A learned potential took the relaxation's first steps, and DFT finished it. No distortion of lower symmetry was looked for, except any that an order of spins or orbitals brings, so the crystal may be unstable against one.", "The values with spin–orbit coupling rest on a further run, with no atom moved. All the others leave it out. In our tests on four compounds of Pb, formation energies lay 0.12 eV per atom below measured enthalpies on average without the coupling, and 0.03 below with it.", "The hull is built from a list of measured and predicted phases of these elements, in the same method. Most of those were relaxed by a learned potential and then loosely by DFT, which in a few left the potential's cell as it was.", "In our tests the cohesive energies of 22 transition metals missed by 0.4 eV per atom on average, and a compound carries its elements' errors in proportion.", "Without spin–orbit coupling, which lowers free atoms of Tl, Pb, Bi and Po, the cohesive energy is too high.", "The states at the Fermi level are averaged over about 0.1 eV.", "The formation energy is relative to fcc Pt, diamond Si and rhombohedral Bi."], "values": {"formation_energy_eV_per_atom": -0.398, "energy_above_hull_meV_per_atom": 59, "cohesive_energy_eV_per_atom": 4.89, "band_gap_eV": 0.0, "states_at_fermi_level_per_eV_per_atom": 0.31, "unenhanced_sommerfeld_coefficient_mJ_per_K2_per_mol_of_atoms": 0.73, "density_g_per_cm3": 11.16, "volume_Å3_per_atom": 21.44, "magnetic_order": "none", "formation_energy_with_spin_orbit_eV_per_atom": -0.377, "band_gap_with_spin_orbit_eV": 0.0, "states_at_fermi_level_with_spin_orbit_per_eV_per_atom": 0.32, "dimensions_of_bonding": 2, "is_polar": false, "nearest_neighbours_Å": {"Pt–Si": 2.42, "Pt–Bi": 2.84}, "neighbours": {"Pt": "4 Si (1 at 2.42 and 3 at 2.44 Å) and 3 Bi at 2.84 Å", "Si": "4 Pt (1 at 2.42 and 3 at 2.44 Å), 3 Si at 2.86 Å and 3 Bi at 3.33 Å", "Bi": "3 Pt at 2.84 Å and 3 Si at 3.33 Å"}, "shortest_distances_of_other_pairs_Å": {"Bi–Bi": 3.6, "Pt–Pt": 3.93}, "lowest_mixture_of_other_formulas": [{"formula": "PtSi", "space_group": "Pnma", "share_of_atoms": 0.667, "formation_energy_eV_per_atom": -0.685, "structure_is_from": "the Materials Project"}, {"formula": "Bi", "share_of_atoms": 0.333}], "energy_above_that_mixture_meV_per_atom": 59}, "structure": {"cell": {"a": 4.016, "c": 27.624}, "sites": [["Pt", "6c", 0, 0, 0.1093], ["Si", "6c", 0, 0, 0.1969], ["Bi", "6c", 0, 0, 0.3833]], "relaxed_in": "r²SCAN+rVV10", "before_relaxation": {"source": "a calculated one from the Alexandria database", "space_group": "R-3m", "cell": {"a": 4.065, "c": 27.972}, "sites": [["Pt", "6c", 0, 0, 0.11], ["Si", "6c", 0, 0, 0.1974], ["Bi", "6c", 0, 0, 0.384]]}}, "notes_on_the_results": {"notes": ["The strongest bonds, judged by their lengths, form layers, and the shortest contact between those is Bi–Bi at 3.60 Å.", "Another structure of this formula, one built by analogy with a form of PtSiSb, in space group Pbca, lies 22 meV per atom above the crystal.", "No lower state came from starting with parallel spins."]}, "run_times": {"relaxation_and_ground_state": ["The learned potential PET-MAD, first guess at the structure, which DFT may not use (6 atoms): 12 s on 4 vCPUs (AMD EPYC).", "r²SCAN+rVV10 single point, 4 runs (6 atoms): from 8 s (100 k-points, spin-polarised) to 15 s (338 k-points, spin-polarised, light settings) on 4 vCPUs (AMD EPYC), summing to 43 s.", "r²SCAN+rVV10 relaxation, 2 runs (6 atoms): 7 s (392 k-points, 5 steps) and 11 s (784 k-points, 6 steps) on 16 vCPUs (AMD EPYC).", "r²SCAN+rVV10 single point with band energies (6 atoms, 432 k-points, bands at 208 k-points): 7 s on 16 vCPUs (AMD EPYC).", "r²SCAN+rVV10 single point with density of states (6 atoms, 196 k-points, 1,568-point k-mesh for the density of states): 13 s on 4 vCPUs (AMD EPYC).", "r²SCAN+rVV10+SOC single point with density of states (6 atoms, 196 k-points, 1,568-point k-mesh for the density of states): 15 s on 16 vCPUs (AMD EPYC).", "Together these used 15 vCPU-minutes."]}}